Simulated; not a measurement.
{"formula": "SrCu2GaF8", "space_group": "P-1", "property": "magnetic ground state among collinear orders", "method": {"name": "r²SCAN+U (U = 3 eV on Cu)", "program": "dft", "known_error": "It can choose the wrong order, or give one to a crystal that really has none, and on three antiferromagnets of divalent Cu in our tests, r²SCAN with a U made the strongest coupling 1.3 to 1.9 times the measured one. Its competing phases and elements may have used any of our builds. Put on one zero, their energies agreed within 0.13 meV per atom in nine of ten, but about one magnetic run in fifty ended in another state."}, "notes": ["The moments are spins alone, and a site's is that within a sphere whose radius is about 0.4 of its atom's shortest bond."], "caution": "Some of these results are doubtful; see the notes after them.", "values": {"magnetic_order": "ferromagnetic", "kind_of_order_is_decided_in_this_method": false, "net_moment_μB_per_formula_unit": 1.0, "magnetisation_T": 0.073, "site_moments_μB": {"Cu": 0.42}, "spin_polarisation_at_fermi_level_percent": -100, "whole_band_gap_of_the_insulating_spin_eV": 3.89, "list_of_orders": [{"order": "parallel spins", "energy_meV_per_magnetic_atom": 0}, {"order": "spins opposed in all of the Cu–Cu pairs at 3.48 Å, all at 4.66 Å and all at 5.01 Å", "energy_meV_per_magnetic_atom": 0.8}, {"order": "spins opposed in none of the Cu–Cu pairs at 3.48 Å, none at 4.66 Å and all at 5.01 Å", "energy_meV_per_magnetic_atom": 4.5}, {"order": "spins opposed in all of the Cu–Cu pairs at 3.48 Å, all at 4.66 Å and none at 5.01 Å", "energy_meV_per_magnetic_atom": 5.1}]}, "structure": {"cell": {"a": 4.659, "b": 5.006, "c": 6.959, "alpha": 81.23, "beta": 86.11, "gamma": 86.48}, "sites": [["Sr", "1a", 0, 0, 0], ["Cu", "2i", 0.4676, 0.4765, 0.2556], ["Ga", "1b", 0, 0, 0.5], ["F", "2i", 0.156, 0.7718, 0.7187], ["F", "2i", 0.1801, 0.793, 0.3137], ["F", "2i", 0.3052, 0.2348, 0.4781], ["F", "2i", 0.4008, 0.28, 0.9752]], "relaxed_in": "r²SCAN+U (U = 3 eV on Cu)", "starting_structure": "a calculated one from the Alexandria database"}, "ground_state": {"method": "r²SCAN+U", "program": "dft", "energy_above_hull_meV_per_atom": 111}, "notes_on_the_results": {"notes": ["By their coarse meshes of k-points, the list's energies can be several meV off.", "The polarisation is averaged over about 0.1 eV, and is negative since it favours the minority spin.", "The lowest calculated mixture of competing phases rests on the fitted energy of Cu, with which that metal's compounds are usually off by 0.1 eV for each of its atoms, and seldom by over 0.3. Alloys and other metal-rich compounds of Cu are left out in r²SCAN+U, and one of them might lower the mixture.", "The magnetic order is undecided, since the lowest states are too close to rank with confidence. One of them has opposed spins and no net moment, and the values are for another.", "This is the lowest state found from 18 collinear starts. The list's distances and energies, per Cu, are from rougher runs with fewer k-points, on the structure relaxed from parallel spins. With the full k-points, and relaxed only where that promised a gain, the best other state lies 1.0 meV per Cu higher. The list leaves out further states, from +6.0 up.", "The electrons with a U may settle in several states, and this is the lowest that a search found in this cell.", "The ground state's Fermi level lies about 0.2 eV above a gap of about 1.9 eV, with 1 electron between them for every 12 atoms, and about 0.2 eV below a gap of about 1.5 eV, with 1 hole between them for every 12 atoms. It is a half-metal, with its gap in the majority spin.", "The crystal comes out as a metal with its U, which suits insulators: a U favours moments, and an order of charges or orbitals that would open a gap can be missed."]}}